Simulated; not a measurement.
{"formula": "SmCrO3", "space_group": "Pnma", "property": "relaxed structure and ground state", "method": {"name": "r²SCAN+rVV10", "program": "our DFT code", "in_general": "The crystal is relaxed with density functional theory in our DFT code, a plane-wave PAW code, using r²SCAN+rVV10, with spin. That is r²SCAN, a meta-GGA functional, with the nonlocal rVV10 term for dispersion forces. DFT starts from a learned potential's guess (PET-MAD or PET-OMat) where that lies near the starting structure, and from the starting structure too where the guess goes far. A few collinear magnetic orders are tried wherever a moment survives, and the relaxation keeps the starting symmetry unless such an order lowers it. All this is at 0 K, for perfectly ordered crystals, without zero-point energy, spin–orbit coupling or a Hubbard U.", "caveats": ["Sm's empty 4f level may really lie below the conduction band, and narrow the gap.", "Holding 4f in the core leaves false steps in formation energy. Beyond La's own error against measurement, our sesquioxides in plain r²SCAN are bound too weakly by 0.4 eV for each Pr, 0.25 for Nd and 0.1 for Sm, and too strongly by up to 0.1 for Tb to Er and 0.2 for Tm.", "The steps are smaller in alloys. The energy above competing phases mostly cancels these steps. A frozen 4f shell overstates the lanthanides' contraction. In our r²SCAN tests against measured cells, insulators' volumes were typically 2% too large with Pr or Nd and 1 to 2% too small with Dy to Tm, against 0.5% too large with Y, La or Lu.", "Our PAW files hold the 4f electrons of Sm in the core, as those of a trivalent ion, so its 4f moments and levels are left out unless a method treats that shell by name."]}, "notes": ["Sm is calculated as trivalent, with its 4f electrons held in the core, so their moment and levels are left out. Its PAW file is pslibrary's, regenerated by Quantum ESPRESSO 7.5's atomic code with an added f projector that was set by agreement with VASP.", "Holding 4f in the core leaves false steps in formation energy. Beyond La's own error against measurement, our sesquioxides in plain r²SCAN are bound too weakly by 0.4 eV for each Pr, 0.25 for Nd and 0.1 for Sm, and too strongly by up to 0.1 for Tb to Er and 0.2 for Tm. Gd's and Lu's, with 4f in the valence, are 0.15 and 0.2 too weak on that scale. The steps are smaller in alloys. The energy above competing phases mostly cancels these steps. A frozen 4f shell overstates the lanthanides' contraction. In our r²SCAN tests against measured cells, insulators' volumes were typically 2% too large with Pr or Nd and 1 to 2% too small with Dy to Tm, against 0.5% too large with Y, La or Lu. Sm's empty 4f level may really lie below the conduction band, and narrow the gap."], "values": {"volume_Å3_per_atom": 11.17, "density_g_per_cm3": 7.44, "band_gap_eV": 2.5, "least_direct_gap_eV": 2.55, "magnetic_order_without_4f_moments": "antiferromagnetic", "net_spin_moment_without_4f_moments_μB_per_formula_unit": 0.0, "largest_atomic_spin_moment_without_4f_moments_μB": 2.32}, "structure": {"cell": {"a": 5.505, "b": 7.617, "c": 5.33}, "sites": [["Sm", "4c", 0.0558, 0.25, 0.4867], ["Cr", "4a", 0, 0, 0], ["O", "4c", 0.4772, 0.25, 0.5883], ["O", "8d", 0.2053, 0.5464, 0.703]], "relaxed_in": "r²SCAN+rVV10", "starting_structure": "a calculated one from the Materials Project", "before_relaxation": {"space_group": "Pnma", "cell": {"a": 5.547, "b": 7.654, "c": 5.352}, "sites": [["Sm", "4c", 0.058, 0.25, 0.4856], ["Cr", "4a", 0, 0, 0], ["O", "4c", 0.474, 0.25, 0.5926], ["O", "8d", 0.2038, 0.5486, 0.7014]]}}, "notes_on_the_results": {"notes": ["Relaxed SmCrO₃: space group Pnma, 20 atoms in the primitive cell, 11.17 Å³ per atom, 7.44 g/cm³", "Neighbours: Sm has 8 O at 2.31 to 2.67 Å [1 more O at 3.09 Å]. Cr has 6 O (2 at 1.97 and 4 at 1.98 Å) [CrO₆ octahedron]. O1 has 2 Cr at 1.97 Å (151° apart) and 2 Sm at 2.31 and 2.38 Å. O2 has 2 Cr at 1.98 Å (151° apart) and 3 Sm (1 at 2.34, 1 at 2.53 and 1 at 2.67 Å). The shortest Sm–Cr distance is 3.10 Å, Sm–Sm 3.73 Å and Cr–Cr 3.81 Å.", "Formation energy: −3.251 eV per atom, from rhombohedral Sm (space group R-3m), antiferromagnetic bcc Cr (space group Im-3m) and O₂ molecules.", "Magnetism: antiferromagnetic, with no net moment. Spins are opposed in all of the Cr–Cr pairs at 3.81 Å and in all at 3.83 Å. The spins form alternating (110) layers, 2.2 Å apart. The pairs that O bridges at over 140° are Cr–O–Cr at 3.81 Å (151°) and 3.83 Å (151°), all opposed. The moments within atomic spheres, whose radii are about 0.4 of each atom's shortest bond and so grow with it, are Cr ±2.32 μB. Sm's 4f moment is left out, since its 4f electrons are held in the core.", "This is the lowest state found from 18 collinear starts. On the structure relaxed from parallel spins, rougher runs with fewer k-points give the states these energies in meV per Cr, by the share of Cr–Cr pairs that are opposed: this order (all at 3.81 Å, all at 3.84 Å and none at 5.33 Å), −49; half at 3.81 Å, all at 3.84 Å and none at 5.33 Å, −41; all at 3.81 Å, half at 3.84 Å and all at 5.33 Å, −35; all at 3.81 Å, half at 3.84 Å and none at 5.33 Å, −34; parallel, 0. With each relaxed and with the full k-points, this state lies 52 meV per Cr below parallel spins. The list leaves out further states, from −34 up.", "Band gap (r²SCAN+rVV10): 2.50 eV, indirect, from the zone-boundary point k = (0.5, 0, 0.5) to Γ. The least direct gap is 2.55 eV, at Γ. Here k is in the reciprocal axes of the conventional cell."]}, "run_times": {"this_calculation": ["The learned potential PET-OMat, first guess at the structure, which DFT may not use (20 atoms): 10 s on 4 vCPUs (AMD EPYC).", "Our DFT code, r²SCAN+rVV10 single point, 9 runs (20 atoms): from 8 s (36 k-points, light settings) to 20 s (36 k-points, spin-polarised) on 4 vCPUs, summing to 1.7 min.", "Our DFT code, r²SCAN+rVV10 single point, 15 runs (spin-polarised): from 12 s (40 atoms, 16 k-points, light settings) to 52 s (20 atoms, 200 k-points) on 16 vCPUs, summing to 6.0 min.", "Our DFT code, r²SCAN+rVV10 relaxation, 2 runs (20 atoms, 36 k-points, spin-polarised): 10 s (5 steps) and 14 s (6 steps) on 16 vCPUs.", "Our DFT code, r²SCAN+rVV10 single point with band energies, 2 runs (20 atoms, 200 k-points, spin-polarised): 16 s (bands at 51 k-points) and 20 s (bands at 101 k-points) on 16 vCPUs (AMD EPYC).", "Together these used 2.0 vCPU-hours."]}}